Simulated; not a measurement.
{"material": "amorphous SiO₂/largely crystalline HfO₂ with an oxide layer of 50% Be and 50% P, at 3.6×10¹⁴ cations/cm²", "family": "thinner and thicker dipole layers between amorphous silica and largely crystalline hafnia", "design": {"dopant": "P", "codopant": "Be", "share": 50, "cations": 4}, "added_cations_1e14_per_cm2": {"Be": 1.81, "P": 1.81}, "method": "Learned potentials made this structure. NEP89 quenched the two films, and PET-MAD relaxed them, and then, with every mass set to 25 u, melted the middle of the stack at 5000 K, held it at 3200 K for 4.5 ps, cooled it to 1400 K in 9 ps and then to 100 K, and relaxed it. r²SCAN at 500 eV (PAW, Γ point, dipole correction) then relaxed it for up to 12 steps, towards 0.12 eV/Å. Atoms tagged 0 stayed where the potentials put them, and those tagged 2 moved as one body. The undoped stacks' and crystalline oxides' values were calculated beforehand in the DFT code, with the same PAW files. A threshold shift is the vacuum step of a blank, which is the same stack with a layer of HfO₂, less this stack's. In trials with P alone, at eight cations a cell, no chain of bonds joined the silica to the hafnia in 3 of 16 cells. The shift of such a cell is that of two separate faces with the oxide between them, and not of a bonded gate stack. The blank's layer has as many cations as this one. What HSE06 adds to the blank is taken from a blank with eight. No cell was tested for whether bonds still join the silica to the hafnia.", "check_against_measurements": "At this dose the method failed its check. With La, Al and Y, mean shifts from the blank were 0.165 V off, where predicting no shift gives 0.166, though the three came out in the measured order. From the stack with no layer, which wasn't the check's zero, they were 0.05 V off. The measured values were interpolated or scaled from other doses, and the other elements and quantities are unchecked at this one. No measured shift was compared for Be. No measured shift was compared for P.", "limits": "There is no silicon channel, gate metal or fixed charge, and the layer was put at the interface by hand. The potentials have no explicit long-range electrostatics. PET-MAD's energies favour large dipoles more than r²SCAN's do, so it probably exaggerates differences between layers. The slab's free faces can set its gap. The melt's height is fixed by an assumed volume for each oxide, which the added thickness mostly repeats.", "note": "This is one small glass. Its step scatters from glass to glass by 0.6 to 1.2 V, depending on the layer, so only the mean of many is a prediction. A state's shares are as the DFT code divides it among the atoms, and another division would give other shares.", "zero_of_the_shifts": "The blank only adds HfO₂ to HfO₂, which should shift nothing, yet its vacuum step lies 0.21 ± 0.05 V from that of the stack with no layer, for an unknown cause. So the zero of these shifts is unsure by about that much, and those from the blank were mostly more negative than the measured ones. This layer's mean shift is negative from the blank and positive from the stack with no layer, so the calculation doesn't show which way it moves a threshold.", "threshold_shift_of_all_cells_V": {"mean": -0.17, "standard_error": 0.089, "cells": 127, "mean_from_the_stack_with_no_layer": 0.041}, "r2SCAN": {"vacuum_step_hafnia_less_silica_eV": -0.116, "slab_gap_eV": 3.598, "highest_filled_state_shares": {"O": 0.94, "Si": 0.0, "Hf": 0.06, "Be": 0.0, "P": 0.0}, "lowest_empty_state_shares": {"O": 0.38, "Si": 0.0, "Hf": 0.62, "Be": 0.0, "P": 0.0}, "threshold_shift_V": -0.806, "largest_force_left_eV_per_angstrom": 0.103, "dopants": {"Be": {"effective_coordination_number": 3.92, "oxygen_bond_angstrom": 1.631, "share_of_its_oxygens_on_Si": 0.0, "share_of_its_oxygens_on_Hf": 0.75}, "P": {"effective_coordination_number": 3.94, "oxygen_bond_angstrom": 1.535, "share_of_its_oxygens_on_Si": 0.25, "share_of_its_oxygens_on_Hf": 0.5}}, "Si_O_Si_bridges": 43, "oxygens_on_one_Si": 10, "O_O_bonds": 0}, "structure_from_the_learned_potentials": {"cell_angstrom": [10.5, 10.5, 28.0], "elements": "O O Si Si Si O O O Si O O Si O O Si O Si O Si Si O O O O O Si O Si O O O O Si O Si Si O O Si O O O O Si O O O O O O Si O O Si O O O O O O Si O Si O Si Si O O O Si Si O O O O O O O Hf O O Hf O Hf O Hf Hf O Hf O Hf Hf O O Hf O O O Hf O O O O O O Hf O O Hf O O Hf O O Hf O Hf O Hf O Hf Hf Hf O Hf O Hf O O O Hf O O O O O O O O O Hf O O Hf O O Be Be O O O O P P O", "tags": "11100011100110011011101000011110000000100010011110101111001111101011100022111121112122111221121122212221122111211111211112212211121212112211111211111111111", "positions_angstrom": [[3.306, 9.476, 9.456], [9.244, 0.491, 10.899], [0.754, 6.669, 11.157], [5.177, 0.056, 6.929], [10.236, 8.836, 7.315], [8.065, 0.122, 8.628], [0.744, 0.513, 16.722], [0.333, 10.155, 12.845], [8.361, 2.916, 13.533], [1.141, 4.42, 7.708], [4.697, 5.555, 5.748], [2.62, 4.105, 16.0], [7.803, 2.06, 14.8], [2.021, 5.082, 5.344], [1.091, 3.98, 6.142], [1.097, 8.21, 11.296], [4.537, 9.291, 12.555], [6.965, 6.523, 6.892], [8.973, 9.907, 9.752], [4.797, 4.791, 9.558], [1.22, 6.19, 9.689], [5.476, 10.496, 8.492], [7.986, 6.64, 9.287], [4.266, 1.364, 6.53], [8.49, 2.088, 6.899], [3.159, 6.142, 5.874], [2.283, 10.496, 5.558], [4.682, 10.311, 9.862], [4.657, 2.595, 13.005], [1.352, 0.297, 10.618], [4.984, 6.227, 10.368], [9.384, 10.019, 6.519], [2.674, 8.983, 6.072], [4.204, 9.258, 6.649], [2.622, 1.268, 6.542], [8.585, 3.684, 6.555], [8.774, 4.814, 7.736], [2.877, 6.382, 7.461], [2.519, 0.432, 9.542], [6.706, 0.15, 6.322], [2.934, 7.616, 5.19], [1.292, 8.655, 6.903], [9.541, 2.026, 12.88], [8.154, 0.487, 7.05], [1.854, 2.555, 5.963], [8.304, 8.735, 10.642], [3.214, 4.597, 9.308], [4.88, 10.13, 13.868], [5.367, 3.718, 10.641], [9.471, 7.399, 7.122], [5.634, 3.614, 12.244], [7.084, 4.106, 5.964], [7.151, 6.702, 11.796], [9.451, 0.451, 12.514], [5.378, 9.742, 11.2], [4.876, 7.695, 12.701], [10.009, 3.853, 5.709], [5.543, 4.683, 8.112], [2.962, 9.583, 12.348], [9.668, 6.475, 11.317], [8.301, 7.139, 10.77], [5.342, 5.174, 12.848], [1.46, 9.682, 11.811], [2.164, 1.002, 8.102], [5.56, 6.492, 11.863], [2.068, 5.464, 8.524], [1.512, 9.024, 15.338], [3.84, 1.205, 10.156], [7.168, 3.192, 12.456], [8.352, 6.4, 7.754], [6.032, 5.204, 6.638], [10.206, 9.215, 8.895], [9.435, 3.364, 21.165], [1.929, 10.225, 20.547], [9.199, 6.534, 17.51], [8.714, 4.066, 16.868], [1.786, 6.896, 17.039], [6.512, 8.921, 15.745], [3.372, 8.625, 20.995], [1.484, 5.825, 12.396], [9.851, 1.746, 19.06], [4.954, 9.721, 16.764], [10.014, 8.708, 22.81], [6.033, 3.808, 19.879], [1.96, 1.63, 22.472], [3.141, 1.588, 20.809], [9.535, 10.321, 18.099], [4.856, 5.676, 19.802], [5.609, 5.909, 15.422], [4.189, 3.407, 20.961], [8.747, 1.446, 20.961], [3.892, 6.533, 18.038], [10.248, 5.012, 19.135], [6.871, 4.781, 21.706], [5.94, 10.251, 19.937], [3.057, 0.075, 16.497], [9.826, 7.058, 20.924], [7.273, 7.772, 22.736], [5.997, 6.645, 21.785], [7.54, 6.615, 15.321], [9.94, 10.2, 20.67], [1.565, 3.58, 20.672], [2.041, 8.676, 22.625], [6.83, 1.924, 20.21], [5.693, 3.202, 18.045], [0.686, 6.951, 22.385], [1.783, 6.84, 20.686], [2.181, 1.728, 18.997], [7.578, 7.899, 17.341], [1.369, 3.799, 16.976], [1.952, 5.056, 22.694], [2.244, 10.231, 18.46], [8.034, 1.006, 17.166], [2.089, 0.885, 14.459], [7.691, 10.49, 15.309], [5.918, 6.476, 17.309], [8.78, 5.268, 20.926], [4.3, 0.191, 18.66], [0.754, 3.221, 18.787], [3.756, 5.247, 16.376], [0.802, 6.854, 18.708], [3.084, 5.201, 20.986], [0.572, 3.413, 22.366], [2.45, 5.372, 18.949], [8.442, 8.568, 21.332], [9.956, 1.448, 22.653], [4.15, 1.474, 14.512], [7.796, 4.552, 19.228], [5.693, 1.015, 15.872], [7.44, 10.362, 21.329], [7.045, 2.795, 16.708], [9.976, 5.239, 22.706], [3.105, 8.28, 18.994], [5.457, 8.416, 20.548], [7.511, 6.905, 20.395], [6.125, 9.103, 18.208], [4.002, 6.792, 22.047], [4.368, 0.049, 21.233], [3.493, 2.814, 15.752], [8.384, 9.01, 19.009], [9.143, 5.535, 15.501], [8.92, 9.25, 16.423], [6.22, 4.143, 15.414], [0.748, 10.298, 22.259], [8.965, 4.311, 14.007], [1.94, 4.546, 14.513], [2.427, 7.736, 15.8], [8.856, 5.011, 18.181], [2.644, 6.926, 14.375], [8.336, 10.244, 13.447], [0.615, 8.978, 18.445], [0.217, 6.377, 14.525], [1.571, 5.958, 13.961], [1.724, 10.48, 15.626], [3.945, 8.004, 16.384]]}, "structure_after_r2SCAN": {"cell_angstrom": [10.5, 10.5, 28.0], "elements": "O O Si Si Si O O O Si O O Si O O Si O Si O Si Si O O O O O Si O Si O O O O Si O Si Si O O Si O O O O Si O O O O O O Si O O Si O O O O O O Si O Si O Si Si O O O Si Si O O O O O O O Hf O O Hf O Hf O Hf Hf O Hf O Hf Hf O O Hf O O O Hf O O O O O O Hf O O Hf O O Hf O O Hf O Hf O Hf O Hf Hf Hf O Hf O Hf O O O Hf O O O O O O O O O Hf O O Hf O O Be Be O O O O P P O", "tags": "11100011100110011011101000011110000000100010011110101111001111101011100022111121112122111221121122212221122111211111211112212211121212112211111211111111111", "positions_angstrom": [[3.317, 9.53, 9.487], [9.295, 0.578, 10.828], [0.776, 6.773, 11.088], [5.177, 0.056, 6.929], [10.236, 8.836, 7.315], [8.065, 0.122, 8.628], [0.855, 0.754, 16.575], [0.339, 10.278, 12.828], [8.501, 3.136, 13.431], [1.141, 4.42, 7.708], [4.697, 5.555, 5.748], [2.752, 4.35, 15.882], [7.955, 2.306, 14.716], [2.021, 5.082, 5.344], [1.091, 3.98, 6.142], [1.049, 8.327, 11.239], [4.544, 9.374, 12.571], [6.965, 6.523, 6.892], [8.996, 9.94, 9.748], [4.802, 4.858, 9.551], [1.216, 6.276, 9.62], [5.476, 10.496, 8.492], [7.995, 6.688, 9.275], [4.266, 1.364, 6.53], [8.49, 2.088, 6.899], [3.159, 6.142, 5.874], [2.283, 10.496, 5.558], [4.695, 10.368, 9.872], [4.802, 2.672, 12.933], [1.386, 0.4, 10.632], [4.98, 6.321, 10.324], [9.384, 10.019, 6.519], [2.674, 8.983, 6.072], [4.204, 9.258, 6.649], [2.622, 1.268, 6.542], [8.585, 3.684, 6.555], [8.774, 4.814, 7.736], [2.877, 6.382, 7.461], [2.544, 0.493, 9.555], [6.706, 0.15, 6.322], [2.934, 7.616, 5.19], [1.292, 8.655, 6.903], [9.644, 2.208, 12.751], [8.154, 0.487, 7.05], [1.854, 2.555, 5.963], [8.328, 8.79, 10.661], [3.214, 4.632, 9.334], [4.854, 10.232, 13.877], [5.43, 3.808, 10.605], [9.471, 7.399, 7.122], [5.734, 3.737, 12.198], [7.084, 4.106, 5.964], [7.171, 6.751, 11.76], [9.5, 0.624, 12.439], [5.388, 9.839, 11.22], [4.953, 7.79, 12.693], [10.009, 3.853, 5.709], [5.543, 4.683, 8.112], [2.966, 9.6, 12.332], [9.7, 6.522, 11.281], [8.332, 7.192, 10.755], [5.354, 5.273, 12.789], [1.466, 9.767, 11.81], [2.164, 1.002, 8.102], [5.578, 6.584, 11.813], [2.068, 5.464, 8.524], [1.613, 9.255, 15.195], [3.874, 1.279, 10.12], [7.291, 3.403, 12.371], [8.352, 6.4, 7.754], [6.032, 5.204, 6.638], [10.206, 9.215, 8.895], [9.565, 3.673, 21.004], [2.059, 10.534, 20.386], [9.329, 6.806, 17.36], [8.858, 4.334, 16.744], [1.901, 7.16, 16.882], [6.633, 9.14, 15.635], [3.502, 8.934, 20.834], [1.597, 5.965, 12.278], [9.97, 2.043, 18.909], [5.057, 9.93, 16.614], [10.144, 9.018, 22.649], [6.158, 4.114, 19.731], [2.09, 1.939, 22.31], [3.271, 1.897, 20.648], [9.648, 10.595, 17.984], [4.979, 5.982, 19.647], [5.734, 6.174, 15.284], [4.319, 3.716, 20.8], [8.877, 1.755, 20.8], [4.009, 6.806, 17.884], [10.374, 5.31, 18.992], [7.001, 5.09, 21.545], [6.065, 10.569, 19.785], [3.173, 0.314, 16.309], [9.956, 7.368, 20.763], [7.403, 8.081, 22.576], [6.127, 6.954, 21.624], [7.657, 6.853, 15.143], [10.07, 10.509, 20.509], [1.695, 3.89, 20.511], [2.171, 8.985, 22.464], [6.946, 2.23, 20.059], [5.813, 3.488, 17.903], [0.816, 7.26, 22.224], [1.913, 7.149, 20.526], [2.296, 2.033, 18.837], [7.69, 8.157, 17.252], [1.481, 4.087, 16.836], [2.082, 5.365, 22.534], [2.363, 10.535, 18.311], [8.13, 1.274, 17.073], [2.142, 1.121, 14.304], [7.781, 10.738, 15.236], [6.045, 6.752, 17.168], [8.91, 5.577, 20.765], [4.392, 0.465, 18.503], [0.868, 3.517, 18.646], [3.883, 5.492, 16.24], [0.926, 7.145, 18.555], [3.214, 5.51, 20.825], [0.702, 3.722, 22.205], [2.573, 5.659, 18.795], [8.572, 8.877, 21.17], [10.086, 1.757, 22.492], [4.219, 1.647, 14.463], [7.923, 4.85, 19.067], [5.81, 1.23, 15.746], [7.57, 10.67, 21.168], [7.194, 3.085, 16.595], [10.106, 5.548, 22.545], [3.238, 8.57, 18.823], [5.587, 8.725, 20.387], [7.63, 7.215, 20.216], [6.242, 9.394, 18.068], [4.132, 7.101, 21.886], [4.498, 0.358, 21.072], [3.598, 3.036, 15.652], [8.5, 9.289, 18.889], [9.256, 5.795, 15.365], [9.03, 9.516, 16.326], [6.344, 4.402, 15.288], [0.878, 10.607, 22.098], [9.118, 4.531, 13.89], [2.088, 4.761, 14.385], [2.536, 7.971, 15.641], [9.002, 5.289, 18.037], [2.755, 7.151, 14.214], [8.341, 10.484, 13.351], [0.741, 9.255, 18.315], [0.342, 6.593, 14.38], [1.695, 6.158, 13.836], [1.816, 10.71, 15.473], [4.066, 8.214, 16.2]]}, "run_times": ["melt and quench of 2 cells with the learned potential PET-MAD, 64 runs (155 atoms): 3,953 to 5,178 s each on 4 vCPUs (AMD EPYC).", "r²SCAN relaxation, 128 runs (155 atoms): 99 to 904 s each on 16 vCPUs (AMD EPYC, Intel Xeon).", "HSE06 single point, 3 runs (155 atoms): 358 to 512 s each on 16 vCPUs (AMD EPYC)."]}